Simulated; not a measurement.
{"series": "Responses to fields and strains: Wurtzites with 1 P on anion sites, in a cell of 48 formula units, stress-free", "what_changes": "the host", "about": "These values are gathered from the members' own records, and the series may have further members that aren't given here. A pair of members is compared in the methods that have both. The methods disagree on it if two put it in opposite orders, each by more than any stated margin, and it's otherwise too close to tell if one is within that margin. Signs are counted likewise. A percentage is null where the mean size is within the margin. Agreement between methods doesn't show that they're right.", "quantities": [{"quantity": "the wurtzite phase's static permittivity along c", "methods_and_checks": [{"for": ["AlN", "Al0.75Sc0.25N", "Al0.67Sc0.33N"], "about": "DFT, for one domain at 0 K, from structures that the learned potential PET-MAD proposed. Each functional has its own relaxations. Against measurements, the static permittivity of stress-free cells in r²SCAN+rVV10 had errors of −35 to +15% (9 values) in AlN and its alloys."}, {"for": ["GaN"], "about": "DFT, for one domain at 0 K, from structures that the learned potential PET-MAD proposed. Each functional has its own relaxations. Against measurements, the static permittivity of stress-free cells in r²SCAN+rVV10 had errors of +0 to +1% (2 values) in GaN."}], "members": [{"member": "AlN", "r²SCAN+rVV10": 9.42, "r²SCAN": 9.43, "PBEsol": 10.11, "LDA": 9.85, "HSE06": 9.41}, {"member": "GaN", "r²SCAN+rVV10": 10.73, "r²SCAN": 10.82, "PBEsol": 11.42, "LDA": 10.92, "HSE06": 10.46}, {"member": "Al0.75Sc0.25N", "r²SCAN+rVV10": 12.4, "r²SCAN": 12.43, "PBEsol": 13.32, "LDA": 13.08, "HSE06": 12.27}, {"member": "Al0.67Sc0.33N", "r²SCAN+rVV10": 13.43, "r²SCAN": 13.44, "PBEsol": 14.47, "LDA": 14.27, "HSE06": 13.26}], "agreement": {"margin": 0.05, "all methods": {"on_each_member's_sign": {"agree": 4, "disagree": 0}, "on_each_pair's_order": {"agree": 6, "disagree": 0}}, "r²SCAN against r²SCAN+rVV10": {"on_each_member's_sign": {"agree": 4, "disagree": 0}, "on_each_pair's_order": {"agree": 6, "disagree": 0}, "mean_difference": 0.035, "mean_absolute_difference_as_percent_of_the_mean_size": 0.3, "mean_absolute_difference_in_changes_between_members_as_percent_of_their_mean_size": 1.9}, "PBEsol against r²SCAN+rVV10": {"on_each_member's_sign": {"agree": 4, "disagree": 0}, "on_each_pair's_order": {"agree": 6, "disagree": 0}, "mean_difference": 0.835, "mean_absolute_difference_as_percent_of_the_mean_size": 7.3, "mean_absolute_difference_in_changes_between_members_as_percent_of_their_mean_size": 9.3}, "LDA against r²SCAN+rVV10": {"on_each_member's_sign": {"agree": 4, "disagree": 0}, "on_each_pair's_order": {"agree": 6, "disagree": 0}, "mean_difference": 0.535, "mean_absolute_difference_as_percent_of_the_mean_size": 4.7, "mean_absolute_difference_in_changes_between_members_as_percent_of_their_mean_size": 16.1}, "HSE06 against r²SCAN+rVV10": {"on_each_member's_sign": {"agree": 4, "disagree": 0}, "on_each_pair's_order": {"agree": 6, "disagree": 0}, "mean_difference": -0.145, "mean_absolute_difference_as_percent_of_the_mean_size": 1.3, "mean_absolute_difference_in_changes_between_members_as_percent_of_their_mean_size": 6.0}}}, {"quantity": "the wurtzite phase's e33, in C/m²", "methods_and_checks": [{"for": ["AlN", "Al0.75Sc0.25N", "Al0.67Sc0.33N"], "about": "DFT, for one domain at 0 K, from structures that the learned potential PET-MAD proposed. Each functional has its own relaxations. Against measurements, the constants e of stress-free cells in r²SCAN+rVV10 had errors of −13 to +24% (14 values) in AlN and its alloys."}, {"for": ["GaN"], "about": "DFT, for one domain at 0 K, from structures that the learned potential PET-MAD proposed. Each functional has its own relaxations. This quantity wasn't checked against measurements in GaN."}], "members": [{"member": "AlN", "r²SCAN+rVV10": 1.5, "r²SCAN": 1.46, "PBEsol": 1.58, "LDA": 1.64, "HSE06": 1.52}, {"member": "GaN", "r²SCAN+rVV10": 0.75, "r²SCAN": 0.69, "PBEsol": 0.71, "LDA": 0.77, "HSE06": 0.73}, {"member": "Al0.75Sc0.25N", "r²SCAN+rVV10": 2.2, "r²SCAN": 2.13, "PBEsol": 2.32, "LDA": 2.44, "HSE06": 2.22}, {"member": "Al0.67Sc0.33N", "r²SCAN+rVV10": 2.45, "r²SCAN": 2.36, "PBEsol": 2.61, "LDA": 2.75, "HSE06": 2.46}], "agreement": {"margin": 0.015, "all methods": {"on_each_member's_sign": {"agree": 4, "disagree": 0}, "on_each_pair's_order": {"agree": 6, "disagree": 0}}, "r²SCAN against r²SCAN+rVV10": {"on_each_member's_sign": {"agree": 4, "disagree": 0}, "on_each_pair's_order": {"agree": 6, "disagree": 0}, "mean_difference": -0.065, "mean_absolute_difference_as_percent_of_the_mean_size": 3.8, "mean_absolute_difference_in_changes_between_members_as_percent_of_their_mean_size": 2.8}, "PBEsol against r²SCAN+rVV10": {"on_each_member's_sign": {"agree": 4, "disagree": 0}, "on_each_pair's_order": {"agree": 6, "disagree": 0}, "mean_difference": 0.08, "mean_absolute_difference_as_percent_of_the_mean_size": 5.8, "mean_absolute_difference_in_changes_between_members_as_percent_of_their_mean_size": 11.0}, "LDA against r²SCAN+rVV10": {"on_each_member's_sign": {"agree": 4, "disagree": 0}, "on_each_pair's_order": {"agree": 6, "disagree": 0}, "mean_difference": 0.175, "mean_absolute_difference_as_percent_of_the_mean_size": 10.1, "mean_absolute_difference_in_changes_between_members_as_percent_of_their_mean_size": 16.2}, "HSE06 against r²SCAN+rVV10": {"on_each_member's_sign": {"agree": 4, "disagree": 0}, "on_each_pair's_order": {"agree": 6, "disagree": 0}, "mean_difference": 0.0075, "mean_absolute_difference_as_percent_of_the_mean_size": 1.0, "mean_absolute_difference_in_changes_between_members_as_percent_of_their_mean_size": 2.2}}}, {"quantity": "the wurtzite phase's d33 with its plane clamped, in pm/V", "methods_and_checks": [{"for": ["AlN", "Al0.75Sc0.25N", "Al0.67Sc0.33N"], "about": "DFT, for one domain at 0 K, from structures that the learned potential PET-MAD proposed. Each functional has its own relaxations. Against measurements, the constants d of stress-free cells in r²SCAN+rVV10 had errors of −22 to +28% (9 values) in AlN and its alloys."}, {"for": ["GaN"], "about": "DFT, for one domain at 0 K, from structures that the learned potential PET-MAD proposed. Each functional has its own relaxations. This quantity wasn't checked against measurements in GaN."}], "members": [{"member": "AlN", "r²SCAN+rVV10": 4.01, "r²SCAN": 3.89, "PBEsol": 4.59, "LDA": 4.54, "HSE06": 4.1}, {"member": "GaN", "r²SCAN+rVV10": 1.9, "r²SCAN": 1.76, "PBEsol": 1.91, "LDA": 1.93, "HSE06": 1.86}, {"member": "Al0.75Sc0.25N", "r²SCAN+rVV10": 8.84, "r²SCAN": 8.49, "PBEsol": 10.27, "LDA": 10.48, "HSE06": 8.95}, {"member": "Al0.67Sc0.33N", "r²SCAN+rVV10": 11.48, "r²SCAN": 10.91, "PBEsol": 13.66, "LDA": 14.1, "HSE06": 11.59}], "agreement": {"margin": 0.05, "all methods": {"on_each_member's_sign": {"agree": 4, "disagree": 0}, "on_each_pair's_order": {"agree": 6, "disagree": 0}}, "r²SCAN against r²SCAN+rVV10": {"on_each_member's_sign": {"agree": 4, "disagree": 0}, "on_each_pair's_order": {"agree": 6, "disagree": 0}, "mean_difference": -0.295, "mean_absolute_difference_as_percent_of_the_mean_size": 4.5, "mean_absolute_difference_in_changes_between_members_as_percent_of_their_mean_size": 4.6}, "PBEsol against r²SCAN+rVV10": {"on_each_member's_sign": {"agree": 4, "disagree": 0}, "on_each_pair's_order": {"agree": 6, "disagree": 0}, "mean_difference": 1.05, "mean_absolute_difference_as_percent_of_the_mean_size": 16.0, "mean_absolute_difference_in_changes_between_members_as_percent_of_their_mean_size": 21.9}, "LDA against r²SCAN+rVV10": {"on_each_member's_sign": {"agree": 4, "disagree": 0}, "on_each_pair's_order": {"agree": 6, "disagree": 0}, "mean_difference": 1.21, "mean_absolute_difference_as_percent_of_the_mean_size": 18.4, "mean_absolute_difference_in_changes_between_members_as_percent_of_their_mean_size": 26.5}, "HSE06 against r²SCAN+rVV10": {"on_each_member's_sign": {"agree": 4, "disagree": 0}, "on_each_pair's_order": {"agree": 6, "disagree": 0}, "mean_difference": 0.0675, "mean_absolute_difference_as_percent_of_the_mean_size": 1.3, "mean_absolute_difference_in_changes_between_members_as_percent_of_their_mean_size": 1.4}}}, {"quantity": "the wurtzite phase's thickness coupling kt², in %", "methods_and_checks": [{"for": ["AlN", "Al0.75Sc0.25N", "Al0.67Sc0.33N"], "about": "DFT, for one domain at 0 K, from structures that the learned potential PET-MAD proposed. Each functional has its own relaxations. Against measurements, the coupling of stress-free cells in r²SCAN+rVV10 had errors of −4 to +94% (7 values) in AlN and its alloys."}, {"for": ["GaN"], "about": "DFT, for one domain at 0 K, from structures that the learned potential PET-MAD proposed. Each functional has its own relaxations. This quantity wasn't checked against measurements in GaN."}], "members": [{"member": "AlN", "r²SCAN+rVV10": 6.7, "r²SCAN": 6.4, "PBEsol": 7.5, "LDA": 7.9, "HSE06": 7.0}, {"member": "GaN", "r²SCAN+rVV10": 1.5, "r²SCAN": 1.2, "PBEsol": 1.3, "LDA": 1.5, "HSE06": 1.5}, {"member": "Al0.75Sc0.25N", "r²SCAN+rVV10": 15.1, "r²SCAN": 14.1, "PBEsol": 16.8, "LDA": 18.1, "HSE06": 15.4}, {"member": "Al0.67Sc0.33N", "r²SCAN+rVV10": 19.1, "r²SCAN": 17.8, "PBEsol": 21.7, "LDA": 23.5, "HSE06": 19.5}], "agreement": {"margin": 0.15, "all methods": {"on_each_member's_sign": {"agree": 4, "disagree": 0}, "on_each_pair's_order": {"agree": 6, "disagree": 0}}, "r²SCAN against r²SCAN+rVV10": {"on_each_member's_sign": {"agree": 4, "disagree": 0}, "on_each_pair's_order": {"agree": 6, "disagree": 0}, "mean_difference": -0.725, "mean_absolute_difference_as_percent_of_the_mean_size": 6.8, "mean_absolute_difference_in_changes_between_members_as_percent_of_their_mean_size": 6.0}, "PBEsol against r²SCAN+rVV10": {"on_each_member's_sign": {"agree": 4, "disagree": 0}, "on_each_pair's_order": {"agree": 6, "disagree": 0}, "mean_difference": 1.22, "mean_absolute_difference_as_percent_of_the_mean_size": 12.5, "mean_absolute_difference_in_changes_between_members_as_percent_of_their_mean_size": 15.2}, "LDA against r²SCAN+rVV10": {"on_each_member's_sign": {"agree": 4, "disagree": 0}, "on_each_pair's_order": {"agree": 6, "disagree": 0}, "mean_difference": 2.15, "mean_absolute_difference_as_percent_of_the_mean_size": 20.3, "mean_absolute_difference_in_changes_between_members_as_percent_of_their_mean_size": 24.5}, "HSE06 against r²SCAN+rVV10": {"on_each_member's_sign": {"agree": 4, "disagree": 0}, "on_each_pair's_order": {"agree": 6, "disagree": 0}, "mean_difference": 0.25, "mean_absolute_difference_as_percent_of_the_mean_size": 2.4, "mean_absolute_difference_in_changes_between_members_as_percent_of_their_mean_size": 2.0}}}, {"quantity": "the wurtzite phase's C33, in GPa", "methods_and_checks": [{"for": ["AlN", "Al0.75Sc0.25N", "Al0.67Sc0.33N"], "about": "DFT, for one domain at 0 K, from structures that the learned potential PET-MAD proposed. Each functional has its own relaxations. Against measurements, the stiffness of stress-free cells in r²SCAN+rVV10 had errors of −16 to +14% (19 values) in AlN and its alloys."}, {"for": ["GaN"], "about": "DFT, for one domain at 0 K, from structures that the learned potential PET-MAD proposed. Each functional has its own relaxations. Against measurements, the stiffness of stress-free cells in r²SCAN+rVV10 had errors of −2 to +5% (5 values) in GaN."}], "members": [{"member": "AlN", "r²SCAN+rVV10": 375.0, "r²SCAN": 374.0, "PBEsol": 345.0, "LDA": 361.0, "HSE06": 372.0}, {"member": "GaN", "r²SCAN+rVV10": 396.0, "r²SCAN": 391.0, "PBEsol": 374.0, "LDA": 401.0, "HSE06": 394.0}, {"member": "Al0.75Sc0.25N", "r²SCAN+rVV10": 249.0, "r²SCAN": 251.0, "PBEsol": 226.0, "LDA": 232.0, "HSE06": 248.0}, {"member": "Al0.67Sc0.33N", "r²SCAN+rVV10": 214.0, "r²SCAN": 216.0, "PBEsol": 191.0, "LDA": 195.0, "HSE06": 212.0}], "agreement": {"margin": 1.5, "all methods": {"on_each_member's_sign": {"agree": 4, "disagree": 0}, "on_each_pair's_order": {"agree": 6, "disagree": 0}}, "r²SCAN against r²SCAN+rVV10": {"on_each_member's_sign": {"agree": 4, "disagree": 0}, "on_each_pair's_order": {"agree": 6, "disagree": 0}, "mean_difference": -0.5, "mean_absolute_difference_as_percent_of_the_mean_size": 0.8, "mean_absolute_difference_in_changes_between_members_as_percent_of_their_mean_size": 3.6}, "PBEsol against r²SCAN+rVV10": {"on_each_member's_sign": {"agree": 4, "disagree": 0}, "on_each_pair's_order": {"agree": 6, "disagree": 0}, "mean_difference": -24.5, "mean_absolute_difference_as_percent_of_the_mean_size": 7.9, "mean_absolute_difference_in_changes_between_members_as_percent_of_their_mean_size": 3.6}, "LDA against r²SCAN+rVV10": {"on_each_member's_sign": {"agree": 4, "disagree": 0}, "on_each_pair's_order": {"agree": 6, "disagree": 0}, "mean_difference": -11.2, "mean_absolute_difference_as_percent_of_the_mean_size": 4.5, "mean_absolute_difference_in_changes_between_members_as_percent_of_their_mean_size": 11.2}, "HSE06 against r²SCAN+rVV10": {"on_each_member's_sign": {"agree": 4, "disagree": 0}, "on_each_pair's_order": {"agree": 6, "disagree": 0}, "mean_difference": -2.0, "mean_absolute_difference_as_percent_of_the_mean_size": 0.6, "mean_absolute_difference_in_changes_between_members_as_percent_of_their_mean_size": 0.9}}}]}